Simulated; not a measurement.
{"material": "amorphous SiO₂/largely crystalline HfO₂ with an oxide layer of 75% Rb and 25% Ti", "family": "dipole layers between amorphous silica and largely crystalline hafnia", "design": {"dopant": "Ti", "codopant": "Rb", "share": 75}, "added_cations_1e14_per_cm2": {"Rb": 5.44, "Ti": 1.81}, "method": "Learned potentials made this structure. NEP89 quenched the two films, and PET-MAD relaxed them, and then, with every mass set to 25 u, melted the middle of the stack at 5000 K, held it at 3200 K for 4.5 ps, cooled it to 1400 K in 9 ps and then to 100 K, and relaxed it. r²SCAN at 500 eV (PAW, Γ point, dipole correction) then relaxed it for up to 12 steps, towards 0.12 eV/Å. Atoms tagged 0 stayed where the potentials put them, and those tagged 2 moved as one body. The undoped stacks' and crystalline oxides' values were calculated beforehand in the DFT code, with the same PAW files. A threshold shift is the vacuum step of a blank, which is the same stack with a layer of HfO₂, less this stack's.", "check_against_measurements": "This method missed its check: for six elements, differences between mean shifts were 0.32 V off, where 0.25 was allowed and predicting no change gives 0.44. That supports a large change's direction, and not its size. The other quantities are unchecked. No measured shift was compared for Rb. Measured with Ti alone, in other stacks: about +0.25 V for 1 nm of its oxide (Maeng et al., Applied Physics Letters 96, 082905, 2010).", "limits": "There is no silicon channel, gate metal or fixed charge, and the layer was put at the interface by hand. The potentials have no explicit long-range electrostatics. PET-MAD's energies favour large dipoles more than r²SCAN's do, so it probably exaggerates differences between layers. The slab's free faces can set its gap. The melt's height is fixed by an assumed volume for each oxide, which the added thickness mostly repeats.", "note": "This is one small glass. Its step scatters from glass to glass by 0.6 to 1.2 V, depending on the layer, so only the mean of many is a prediction. A state's shares are as the DFT code divides it among the atoms, and another division would give other shares.", "zero_of_the_shifts": "The blank only adds HfO₂ to HfO₂, which should shift nothing, yet its vacuum step lies 0.26 ± 0.05 V from that of the stack with no layer, for an unknown cause. So the zero of these shifts is unsure by about that much, and those from the blank were mostly more negative than the measured ones.", "threshold_shift_of_all_cells_V": {"mean": -1.564, "standard_error": 0.106, "cells": 126, "mean_from_the_stack_with_no_layer": -1.302}, "r2SCAN": {"vacuum_step_hafnia_less_silica_eV": 0.205, "slab_gap_eV": 3.662, "highest_filled_state_shares": {"Si": 0.0, "O": 0.94, "Hf": 0.06, "Rb": 0.0, "Ti": 0.0}, "lowest_empty_state_shares": {"Si": 0.0, "O": 0.23, "Hf": 0.1, "Rb": 0.01, "Ti": 0.66}, "threshold_shift_V": -1.366, "largest_force_left_eV_per_angstrom": 0.12, "dopants": {"Rb": {"effective_coordination_number": 5.59, "oxygen_bond_angstrom": 2.933, "share_of_its_oxygens_on_Si": 0.46, "share_of_its_oxygens_on_Hf": 0.58}, "Ti": {"effective_coordination_number": 4.24, "oxygen_bond_angstrom": 1.864, "share_of_its_oxygens_on_Si": 0.0, "share_of_its_oxygens_on_Hf": 0.89}}, "Si_O_Si_bridges": 46, "oxygens_on_one_Si": 4, "O_O_bonds": 0}, "structure_from_the_learned_potentials": {"cell_angstrom": [10.5, 10.5, 30.0], "elements": "Si Si O O Si O Si O Si Si O O O O O O Si O O Si O O Si O O O O O Si O O O O Si O O Si Si O O Si O Si Si O O Si Si O O O O O O Si O O O O O O O Si O O Si O Si Si O O Si O O O O O O Hf O Hf O O O Hf O O O O O O O Hf O O Hf O O O Hf O Hf Hf Hf Hf O Hf O Hf Hf O Hf O O O O O Hf O O Hf Hf O O Hf Hf O O O O O O O O O Hf Hf O O O Hf O Hf Hf O O O Rb Rb Ti O Ti Rb Rb Rb O Rb O O", "tags": "010100001110000111011110010011111110011000011100010101100011100111101110222111122111211111221222111121221221211221212112212121111211122211211112111111111111111", "positions_angstrom": [[4.026, 0.804, 6.356], [8.097, 3.896, 12.231], [7.85, 9.579, 5.51], [7.659, 6.89, 10.025], [6.425, 9.243, 6.267], [7.815, 1.216, 8.724], [9.622, 6.257, 6.185], [5.628, 2.714, 9.003], [4.7, 7.92, 10.898], [2.794, 2.545, 10.747], [1.331, 5.546, 11.852], [0.784, 2.546, 5.665], [5.471, 4.987, 5.716], [0.204, 5.222, 5.484], [9.85, 6.064, 7.804], [5.164, 7.595, 9.376], [6.851, 1.993, 9.843], [1.78, 10.127, 9.911], [6.724, 6.075, 7.777], [6.325, 6.477, 9.232], [10.365, 4.441, 9.956], [3.681, 3.872, 10.482], [0.488, 4.22, 11.438], [9.876, 7.841, 5.838], [8.093, 5.905, 5.675], [4.417, 9.483, 10.988], [2.8, 4.302, 5.604], [1.184, 4.244, 7.678], [7.471, 6.966, 11.636], [6.096, 0.928, 10.786], [1.642, 6.217, 9.31], [3.662, 1.496, 11.594], [5.911, 7.43, 11.892], [4.762, 4.048, 9.271], [5.719, 5.151, 9.94], [3.598, 0.368, 7.889], [8.024, 10.09, 8.633], [1.844, 6.732, 10.829], [6.603, 8.717, 14.543], [4.524, 2.376, 6.2], [1.084, 0.961, 5.968], [5.212, 10.276, 5.883], [9.383, 9.387, 6.08], [8.693, 9.581, 11.703], [0.764, 3.949, 15.079], [0.334, 7.571, 17.563], [1.238, 4.073, 6.066], [2.177, 0.593, 8.678], [4.113, 4.438, 7.857], [6.767, 0.757, 15.16], [6.049, 7.687, 5.869], [3.38, 7.035, 11.242], [2.629, 0.649, 5.487], [8.14, 9.607, 10.171], [6.636, 10.16, 13.948], [6.734, 9.429, 7.87], [9.28, 9.691, 7.685], [1.032, 0.646, 7.556], [7.614, 3.033, 10.908], [2.317, 2.078, 9.306], [0.881, 7.977, 11.051], [10.432, 10.447, 5.386], [4.257, 4.004, 6.299], [7.858, 10.408, 12.816], [8.575, 8.005, 12.19], [1.219, 9.554, 11.378], [10.198, 10.165, 11.667], [0.467, 5.274, 8.698], [4.844, 0.38, 11.656], [5.261, 0.191, 13.186], [2.097, 9.703, 12.655], [6.55, 6.152, 6.182], [5.482, 9.803, 23.802], [7.948, 8.384, 22.459], [2.932, 9.926, 23.915], [0.537, 5.002, 17.705], [8.958, 5.322, 19.069], [6.473, 2.12, 18.119], [2.358, 1.407, 19.196], [10.455, 9.954, 23.958], [9.784, 1.38, 23.605], [7.086, 6.92, 20.516], [0.26, 8.278, 21.95], [8.055, 3.708, 16.786], [9.551, 4.717, 23.472], [1.046, 6.727, 20.031], [5.62, 8.681, 18.562], [9.325, 9.126, 19.794], [5.267, 5.173, 21.77], [0.022, 0.964, 21.824], [3.043, 6.584, 23.842], [7.972, 4.532, 22.288], [5.632, 1.548, 19.871], [0.547, 3.043, 23.751], [8.417, 6.409, 23.933], [6.703, 9.988, 22.232], [4.129, 0.316, 19.111], [2.428, 4.66, 19.241], [3.846, 6.695, 19.551], [2.206, 6.35, 18.149], [5.512, 1.327, 21.996], [4.007, 8.737, 19.677], [4.187, 8.266, 23.353], [1.877, 3.039, 22.226], [7.453, 3.938, 18.85], [2.7, 8.293, 21.939], [1.588, 9.989, 22.308], [9.282, 5.892, 15.665], [4.239, 1.08, 23.606], [7.786, 1.617, 16.588], [0.239, 4.763, 21.756], [9.609, 8.059, 23.51], [0.357, 6.469, 23.814], [0.542, 0.353, 18.709], [2.777, 4.831, 21.998], [9.407, 1.904, 15.487], [5.764, 1.77, 24.614], [4.371, 4.75, 19.952], [2.557, 8.434, 18.239], [8.634, 2.989, 24.314], [6.913, 6.358, 22.415], [0.267, 4.363, 19.62], [8.023, 0.899, 22.884], [1.254, 2.689, 20.323], [4.306, 4.967, 23.507], [7.431, 8.369, 19.286], [6.67, 3.148, 20.512], [2.075, 9.896, 20.307], [2.937, 5.551, 16.463], [3.463, 3.044, 23.676], [9.3, 2.766, 19.327], [8.453, 0.241, 17.808], [2.289, 2.284, 17.448], [5.535, 6.796, 23.789], [2.717, 1.175, 22.084], [1.67, 6.493, 22.244], [9.272, 3.867, 15.131], [8.11, 7.458, 17.683], [5.995, 4.322, 24.293], [3.949, 2.716, 19.993], [9.306, 0.741, 19.521], [5.151, 8.734, 21.516], [0.708, 8.669, 19.342], [6.824, 2.837, 23.374], [3.355, 3.071, 15.051], [7.637, 5.46, 12.17], [7.715, 3.472, 13.722], [4.135, 0.436, 16.138], [1.348, 6.867, 14.426], [2.275, 3.752, 16.182], [9.744, 3.906, 12.404], [9.51, 6.252, 17.425], [1.189, 1.355, 13.962], [9.193, 9.058, 15.587], [4.843, 4.339, 13.252], [5.739, 4.888, 18.559], [5.739, 6.775, 16.356], [7.133, 0.002, 20.25], [1.497, 2.966, 11.617]]}, "structure_after_r2SCAN": {"cell_angstrom": [10.5, 10.5, 30.0], "elements": "Si Si O O Si O Si O Si Si O O O O O O Si O O Si O O Si O O O O O Si O O O O Si O O Si Si O O Si O Si Si O O Si Si O O O O O O Si O O O O O O O Si O O Si O Si Si O O Si O O O O O O Hf O Hf O O O Hf O O O O O O O Hf O O Hf O O O Hf O Hf Hf Hf Hf O Hf O Hf Hf O Hf O O O O O Hf O O Hf Hf O O Hf Hf O O O O O O O O O Hf Hf O O O Hf O Hf Hf O O O Rb Rb Ti O Ti Rb Rb Rb O Rb O O", "tags": "010100001110000111011110010011111110011000011100010101100011100111101110222111122111211111221222111121221221211221212112212121111211122211211112111111111111111", "positions_angstrom": [[4.026, 0.804, 6.356], [8.06, 3.904, 12.198], [7.85, 9.579, 5.51], [7.641, 6.9, 10.008], [6.425, 9.243, 6.267], [7.815, 1.216, 8.724], [9.622, 6.257, 6.185], [5.628, 2.714, 9.003], [4.678, 7.936, 10.855], [2.768, 2.547, 10.748], [1.317, 5.551, 11.831], [0.784, 2.546, 5.665], [5.471, 4.987, 5.716], [0.204, 5.222, 5.484], [9.85, 6.064, 7.804], [5.132, 7.582, 9.333], [6.847, 1.992, 9.838], [1.76, 10.116, 9.884], [6.724, 6.075, 7.777], [6.306, 6.476, 9.228], [10.362, 4.438, 9.947], [3.662, 3.867, 10.476], [0.469, 4.223, 11.44], [9.876, 7.841, 5.838], [8.093, 5.905, 5.675], [4.393, 9.501, 10.899], [2.8, 4.302, 5.604], [1.184, 4.244, 7.678], [7.451, 6.979, 11.621], [6.079, 0.94, 10.776], [1.638, 6.223, 9.294], [3.632, 1.487, 11.572], [5.894, 7.462, 11.839], [4.753, 4.039, 9.278], [5.704, 5.151, 9.932], [3.598, 0.368, 7.889], [8.024, 10.09, 8.633], [1.829, 6.741, 10.817], [6.558, 8.642, 14.417], [4.524, 2.376, 6.2], [1.084, 0.961, 5.968], [5.212, 10.276, 5.883], [9.383, 9.387, 6.08], [8.681, 9.572, 11.689], [0.763, 3.92, 14.962], [0.272, 7.56, 17.414], [1.238, 4.073, 6.066], [2.177, 0.593, 8.678], [4.113, 4.438, 7.857], [6.732, 0.686, 15.102], [6.049, 7.687, 5.869], [3.362, 7.052, 11.214], [2.629, 0.649, 5.487], [8.131, 9.591, 10.155], [6.587, 10.111, 13.891], [6.734, 9.429, 7.87], [9.28, 9.691, 7.685], [1.032, 0.646, 7.556], [7.626, 3.045, 10.858], [2.3, 2.077, 9.3], [0.854, 7.978, 11.019], [10.432, 10.447, 5.386], [4.257, 4.004, 6.299], [7.817, 10.392, 12.772], [8.58, 7.994, 12.167], [1.196, 9.551, 11.354], [10.181, 10.164, 11.643], [0.467, 5.274, 8.698], [4.816, 0.375, 11.621], [5.212, 0.146, 13.143], [2.095, 9.696, 12.614], [6.55, 6.152, 6.182], [5.414, 9.781, 23.651], [7.88, 8.362, 22.308], [2.864, 9.905, 23.764], [0.477, 4.996, 17.556], [8.899, 5.301, 18.911], [6.407, 2.101, 17.982], [2.292, 1.368, 19.092], [10.387, 9.932, 23.807], [9.716, 1.358, 23.454], [7.053, 6.869, 20.34], [0.195, 8.245, 21.799], [8.026, 3.695, 16.664], [9.483, 4.696, 23.321], [0.977, 6.7, 19.867], [5.566, 8.659, 18.423], [9.26, 9.103, 19.664], [5.205, 5.146, 21.616], [-0.069, 0.932, 21.655], [2.976, 6.562, 23.692], [7.904, 4.51, 22.137], [5.568, 1.523, 19.734], [0.479, 3.021, 23.6], [8.349, 6.388, 23.782], [6.636, 9.966, 22.081], [4.073, 0.286, 18.977], [2.368, 4.619, 19.07], [3.774, 6.666, 19.416], [2.149, 6.333, 18.02], [5.444, 1.306, 21.845], [3.954, 8.706, 19.54], [4.119, 8.244, 23.202], [1.809, 3.017, 22.075], [7.383, 3.926, 18.724], [2.632, 8.271, 21.788], [1.52, 9.968, 22.158], [9.252, 5.865, 15.509], [4.171, 1.058, 23.455], [7.758, 1.6, 16.496], [0.177, 4.745, 21.603], [9.541, 8.037, 23.359], [0.289, 6.448, 23.663], [0.469, 0.324, 18.602], [2.709, 4.81, 21.847], [9.389, 1.876, 15.387], [5.696, 1.748, 24.462], [4.303, 4.716, 19.811], [2.504, 8.415, 18.09], [8.566, 2.968, 24.163], [6.845, 6.336, 22.264], [0.201, 4.347, 19.482], [7.955, 0.878, 22.733], [1.18, 2.67, 20.179], [4.238, 4.945, 23.356], [7.381, 8.344, 19.149], [6.587, 3.137, 20.367], [2.019, 9.863, 20.162], [2.893, 5.536, 16.332], [3.395, 3.022, 23.525], [9.222, 2.745, 19.208], [8.416, 0.231, 17.694], [2.191, 2.232, 17.339], [5.467, 6.774, 23.638], [2.649, 1.153, 21.933], [1.602, 6.472, 22.093], [9.266, 3.831, 15.041], [8.052, 7.455, 17.528], [5.927, 4.301, 24.142], [3.876, 2.684, 19.866], [9.248, 0.725, 19.439], [5.099, 8.697, 21.364], [0.638, 8.649, 19.192], [6.756, 2.815, 23.223], [3.351, 3.021, 15.021], [7.599, 5.466, 12.137], [7.646, 3.445, 13.661], [4.118, 0.377, 16.112], [1.275, 6.839, 14.41], [2.241, 3.724, 16.117], [9.709, 3.948, 12.394], [9.444, 6.233, 17.281], [1.236, 1.281, 14.045], [9.135, 9.034, 15.487], [4.867, 4.374, 13.381], [5.661, 4.857, 18.401], [5.66, 6.772, 16.269], [7.072, -0.016, 20.102], [1.464, 2.958, 11.612]]}, "run_times": ["melt and quench of 2 cells with the learned potential PET-MAD, 64 runs (159 atoms): 2,963 to 5,869 s each on 4 vCPUs (AMD EPYC, Intel Xeon).", "r²SCAN relaxation, 126 runs (159 atoms): 98 to 1,283 s each on 16 vCPUs (AMD EPYC, Intel Xeon).", "HSE06 single point, 4 runs (159 atoms): 597 to 708 s each on 16 vCPUs (AMD EPYC)."]}